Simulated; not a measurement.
{"formula": "C12H8CuN6O7", "space_group": "C2/c", "property": "magnetic ground state among collinear orders", "method": {"name": "r²SCAN+rVV10", "program": "dft", "known_error": "On insulators without a U in our tests, it told rightly whether a magnet has a net moment or is an antiferromagnet in 124 of 135, missed measured ordered moments by 0.4 μB on average, and gave an order to 9 of 22 that really have none. Its competing phases and elements may have used any of our builds. Put on one zero, their energies agreed within 0.13 meV per atom in nine of ten, but about one magnetic run in fifty ended in another state."}, "notes": ["The moments are spins alone, and a site's is that within a sphere whose radius is about 0.4 of its atom's shortest bond.", "A label such as O3 counts that element's sites, in the structure's order.", "This is the lowest state found from eight collinear starts.", "Without a U, the gap in r²SCAN+rVV10 of a compound with moments on an open d shell can be several times too narrow."], "caution": "Some of these results are doubtful; see the notes after them.", "structure": {"cell": {"a": 13.742, "b": 9.064, "c": 12.082, "beta": 112.01}, "sites": [["Cu", "4a", 0, 0, 0], ["C", "8f", 0.0273, 0.2372, 0.1795], ["C", "8f", 0.067, 0.2927, 0.0922], ["C", "8f", 0.1008, 0.2369, 0.9234], ["C", "8f", 0.1125, 0.4313, 0.1016], ["C", "8f", 0.1489, 0.3725, 0.928], ["C", "8f", 0.1552, 0.4709, 0.0185], ["O", "4e", 0, 0.3304, 0.25], ["O", "8f", 0.1427, 0.2177, 0.6881], ["O", "8f", 0.1456, 0.074, 0.5434], ["O", "8f", 0.2203, 0.2912, 0.3601], ["N", "8f", 0.0174, 0.0995, 0.2034], ["N", "8f", 0.0614, 0.1977, 0.0046], ["N", "8f", 0.19, 0.1699, 0.6268], ["H", "8f", 0.0939, 0.157, 0.8541], ["H", "8f", 0.1155, 0.5049, 0.1733], ["H", "8f", 0.1827, 0.3981, 0.8626], ["H", "8f", 0.1945, 0.4243, 0.524]], "relaxed_in": "r²SCAN+rVV10", "starting_structure": "a measured one from the Crystallography Open Database"}, "values": {"magnetic_order": "ferromagnetic", "kind_of_order_is_decided_in_this_method": false, "net_moment_μB_per_formula_unit": 1.0, "magnetisation_T": 0.033, "site_moments_μB": {"Cu": 0.65, "O3": 0.07, "N2": 0.05}}, "ground_state": {"method": "r²SCAN+rVV10", "program": "dft", "energy_above_hull_meV_per_atom": 479}, "notes_on_the_results": {"notes": ["The lowest orders that were compared lie within 1 meV per magnetic atom of each other, so in this method the crystal would order only below about 10 K, if at all, unless other pairs of spins couple more strongly.", "The magnetic order is undecided, since the lowest states are too close to rank with confidence. One of them has opposed spins and no net moment, and the values are for another."]}}